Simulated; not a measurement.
{"formula": "Ti3PdZn4", "space_group": "Pmmn", "property": "orbital make-up of the electronic states", "method": {"name": "r²SCAN, with Löwdin's projections of the states", "program": "our DFT code", "known_error": "In our tests on 61 crystals, our DFT code and VASP agreed within 0.05 eV on a centre and 1 point on a share nine times in ten, but another choice of orbitals often changes a share by 10 to 60% of itself, and typically moves a centre by 0.1 eV, or by 0.3 for an early metal's d and 0.7 for a metal's p."}, "notes": ["Our DFT code projects the states on free atoms' orbitals, made orthogonal by Löwdin's method, and our own script averages over energy, so counts and shares are approximate.", "A shell's centre is the mean energy of the middle 80% of its filled states, over all its element's atoms, and its marks are the means around their 10% and 90% points. Its count includes its share of the bonds, so a formally empty shell has one too.", "In our tests against measurement (in arXiv:1505.05245 and arXiv:2007.11150), r²SCAN put the d states of Zn and Cd 1.6 to 3.2 eV too high.", "Energies are from the Fermi level, and states are counted down to −12 eV, or −17 for Ti 3d and Zn 3d. A shell may have gaps between its marks, so its centre is a mean and needn't be a level. Weight in a distant band can pull a mark far out, and the centre too.", "Densities of states are of both spins, and are converged to about 5%, except beside narrow peaks and in dips. Those at the Fermi level are averaged over about 0.1 eV, so beside a steep edge they take in its tail.", "The rest of the states lies in shells that aren't named, such as most elements' outer s, or in no orbital, as between the atoms. Most metals' empty p shells aren't projected on, so their neighbours' counts and shares take in part of that weight.", "The remaining notes are on the crystal's structure and ground state.", "r²SCAN can give a metal moments that are too large, or that the real one lacks, and can choose the wrong order."], "caution": "The crystal's structure or ground state is in some doubt; see the notes after the results.", "values": {"filled_shells": {"Ti 3d": {"electrons_per_atom": 3.1, "centre_eV": -1.31, "lower_mark_eV": -4.0, "upper_mark_eV": -0.3}, "Pd 4d": {"electrons_per_atom": 9.4, "centre_eV": -3.59, "lower_mark_eV": -5.3, "upper_mark_eV": -2.2}, "Zn 3d": {"electrons_per_atom": 9.9, "centre_eV": -7.5, "lower_mark_eV": -8.0, "upper_mark_eV": -7.0}}, "states_at_the_fermi_level_per_eV_per_atom": 0.5, "mean_states_per_eV_per_atom_in_ranges_from_the_fermi_level": {"−1.5 to 0 eV": 0.73, "−0.3 to 0 eV": 0.61, "0 to 0.3 eV": 0.45, "0 to 1.5 eV": 0.7}, "shares_at_the_fermi_level_percent": {"Ti 3d": 71, "Pd 4d": 4, "Zn 3d": 1, "the rest": 25}, "states_at_the_fermi_level_per_eV_per_atom_of_its_element": {"Ti 3d": 0.94, "Pd 4d": 0.14, "Zn 3d": 0.01}}, "structure": {"origin_choice": 2, "cell": {"a": 4.309, "b": 8.661, "c": 6.437}, "sites": [["Ti", "2a", 0.25, 0.25, 0.1327], ["Ti", "4e", 0.25, 0.0003, 0.8676], ["Pd", "2a", 0.25, 0.25, 0.6199], ["Zn", "2b", 0.25, 0.75, 0.1333], ["Zn", "2b", 0.25, 0.75, 0.6019], ["Zn", "4e", 0.25, 0.5046, 0.3832]], "relaxed_in": "r²SCAN", "starting_structure": "a calculated one from the Alexandria database"}, "ground_state": {"method": "r²SCAN", "program": "our DFT code", "energy_above_hull_meV_per_atom": 97, "magnetic_order": "antiferromagnetic", "kind_of_order_is_decided_in_this_method": false}, "notes_on_the_results": {"notes": ["Within 1.5 eV of the Fermi level the density of states, per eV and atom and averaged over about 0.1 eV, is highest (1.08) at +1.15 eV. Within 1.5 eV of the Fermi level it is lowest (0.42) at +0.30 eV.", "The remaining notes are on the crystal's structure and ground state.", "The magnetic order is undecided, since the lowest states are too close to rank with confidence."]}, "run_times": {"this_property": ["Our DFT code, r²SCAN single point with density of states (32 atoms, 96 k-points, 600-point k-mesh for the density of states, spin-polarised): 9.3 min on 16 vCPUs (Intel Xeon)."]}}